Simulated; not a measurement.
{"title": "Selective deposition: binding and first reactions of NH₃ [ammonia] on bare Mo(110)", "notation": "A star marks what is bound to the surface.", "series": [{"series": "Selective deposition: NH₃ [ammonia] on each surface", "what_changes": "the surface"}, {"series": "Selective deposition: each co-reactant on bare Mo(110)", "what_changes": "the co-reactant"}], "method": {"slab": "The slab was cut from the bulk crystal, with 4 atomic layers. The lowest 2 are held at the bulk's places. For this record DFT relaxed all but the 32 held atoms of the slab's 64 (Mo₆₄), in a periodic cell of 10.89 by 10.89 Å at 109° (1.12 nm²) that is 22.5 Å high.", "dft": "Plane-wave PAW DFT, with a cutoff of 510 eV (around which the plane waves fade out), a 3×3 mesh of k-points centred on Γ, Gaussian smearing of 0.2 eV and a dipole correction. Each gas is one molecule in a box, at the same cutoff. Structures were converged on r²SCAN+rVV10's own forces, to 0.03 eV/Å unless a doubt says otherwise, by our optimiser, in which a learned potential only chooses the next point. Each energy is then a single point with a search for lower electronic states, magnetic ones included. The values in optB88-vdW, rev-vdW-DF2 and RPBE are such single points on r²SCAN+rVV10's structures, and not those methods' own minima or saddles. RPBE has no dispersion term, so can put a state that dispersion binds, as it does a large adsorbed molecule, far too high.", "search_for_poses": "Poses of the whole molecule were proposed by the learned potential PET-MAD-S 1.6.0 and another learned potential, from 208 starts and by brief heating. DFT relaxed 5 of the lowest. The bound state is the lowest that stayed whole, of those and of the reactions' own starts, and a lower one may exist.", "search_for_reactions": "The sorts of reaction were chosen by rule, from the molecule's groups and the face's sites. Each was searched with the potential PET-MAD (PET-MAD-S 1.6, learned from r²SCAN without spin), with D3(BJ) added, from many docked starts at a few sites of each kind and from the lowest poses, by climbing from half-made bonds and by driving them. DFT followed the likeliest paths of the likeliest sorts, going by their tops and by how firmly their products are held. A product is its own path's, and a lower one may lie at another site. A saddle has a negative curvature in DFT, and was followed down on both sides. No barrier was searched for between the gas, the bound state and a path's own start. A lower path, or another reaction altogether, may exist.", "warnings": "The optimiser's points go through the program's interface for dynamics, which can warn of a trajectory's energy whenever the search jumps to an unrelated structure. A real change of electronic state at a given structure shows against its single point, and is then listed as a doubt.", "states": "All of these are r²SCAN+rVV10's, unless a key names another method. An atom's number is its place in the cell, and a bonded neighbour is any atom within about 1.3 times the sum of the covalent radii, which at a saddle can be a mere contact. Energies count from the surface before the step, with any arriving gas far away. An imaginary wavenumber is from DFT's curvature along a direction that the optimiser's model gave, so its size is a lower limit. Where a molecule has no bound empty level, its LUMO is a state of its box. A d band's centre is taken from 10 eV below the Fermi level to 5 eV above. The dipole is the whole cell's, and is positive where its positive end is on top. Lists of vibrations hold the other atoms still, and so can give a smaller imaginary one. Positions are those of the molecule and the atoms that hold it, with the vacuum along +z."}, "known_errors": ["This method's transition states missed our check against measurements: r²SCAN+rVV10 put 18 of 19, mostly of small molecules on silicon and metals, lower against the gas than experiments do, and was off by 0.38 eV on average (76% of their mean size, or 3.7 decades in a rate at 250 °C), and rev-vdW-DF2 by 0.30 eV (59%). A second check judged r²SCAN+rVV10's mean errors by pass marks that we fixed beforehand. Its measurements are mostly of small molecules, and its desorptions mostly of weakly bound ones, near 200 K. The 55 free-energy barriers to desorption from metals were 22% off, mostly too high, which passes, but is no better than guessing one value for all (rev-vdW-DF2 was 30% off, mostly too low, and misses). Without Au and Ag r²SCAN+rVV10's error is 32%, which would miss. The 31 on bare oxides and graphite were 18% off, which passes (rev-vdW-DF2 was 29% off, and misses). The 20 prefactors of desorption were 1.5 decades off, mostly too high, which only just passes, but is no better than guessing one value for all. The 16 free-energy barriers to a first reaction on metals were 26% off, mostly too low, which misses (rev-vdW-DF2 was 26% off, mostly too low, and misses). The 14 free-energy barriers to a layer's decomposition on metals were 51% off, mostly too high, which misses, and is no better than guessing one value for all (rev-vdW-DF2 was 50% off, and misses). The worst was four times too high, in a perfect layer that left its fragments no free site, and 3 more layers gave no value. The 10 chances that a precursor reacts at a collision were 4.2 decades off, too high in 8, which misses, and is no better than guessing one value for all (rev-vdW-DF2 was 4.0 decades off, too high in 8, and misses). About half of those references are our estimates from the dose that saturates a face, whereas the calculation is for its best site. The 12 chances that H₂ or CH₄ reacts at a collision with a metal were 1.6 decades off, too high in 12, which passes (rev-vdW-DF2 was 1.0 decades off, too high in 10, and passes). The 43 full layers' densities were 27% off, which misses. On metals the outcome was right for 42 of 43 molecules that react on heating, and 18 of 27 that leave whole, which misses. Another 5 of its slowest cases hadn't ended. No rate was checked for a precursor of Mo, Ru or Hf, on a native oxide, or for any precursor on a layer.", "In r²SCAN+rVV10, 39 bound states moved by 0.02 eV on average (1% of the binding), and by 0.2 eV at most. The tops of 34 fastest reactions moved by 0.11 eV (11% of the barrier): four were lower by 0.1 to 0.5 eV, and three were higher, the worst by 0.8 and 1.2 eV. Once a slower reaction's top fell by 0.5 eV, which made it the fastest. Both searches share their potentials and their rules for sites, so they can miss the same path.", "Outside the rates, energies are electronic ones, extrapolated to no smearing, with no zero-point, thermal or entropy terms and no spin–orbit coupling. They hold for this slab and coverage, and the slab's size wasn't varied for this case.", "The face is one ideal slab, without steps, defects or impurities other than any that its description names, and it carries one such molecule in each cell.", "These are calculated steps on ideal slabs, and no forecast of whether or where a film grows, even where the methods agree. A rule that we built on such steps called 22 of 50 published cases of selective deposition rightly (44%), where always saying “no selectivity” gets 25."], "binding": {"value": {"quantity": "adsorption energy, which is negative where it binds. With its sign turned it's the barrier to desorption, if none lies in the way of adsorption", "eV": {"r²SCAN+rVV10": -1.22, "optB88-vdW": -1.12, "rev-vdW-DF2": -1.12, "RPBE": -0.67}, "agreement": "The slab's 3 methods with dispersion agree on the sign, and span 0.10 eV, or 8% of r²SCAN+rVV10's value. RPBE, without dispersion, has the same sign as r²SCAN+rVV10."}, "relaxed_poses_above_the_lowest_in_r²SCAN+rVV10_eV": "0.00, 0.00, 0.00, 0.00, 0.00. These are the relaxations' own energies, before any search for a lower magnetic state.", "held_by": "1 bond between its N and the face's Mo", "shortest_distances_Å": {"its N to the face's Mo": 2.29}, "states": {"the surface alone": {"bonded_neighbours_Å": {"Mo53": "10 Mo at 2.65 to 3.14"}, "bader_charges_e": {"Mo53": -0.07}, "work_function_eV": 4.74, "d_band_centres_from_the_fermi_level_eV": {"Mo53": -0.34}, "dipole_e_Å": 0.08}, "the free molecule": {"bonded_neighbours_Å": {"N65": "H67 1.01, H66 1.01, H68 1.01", "H67": "N65 1.01"}, "bader_charges_e": {"N65": -1.05, "H67": 0.35}, "homo_lumo_gap_eV": {"r²SCAN+rVV10": 6.23}}, "the bound molecule": {"bonded_neighbours_Å": {"Mo53": "N65 2.29, 10 Mo at 2.74 to 3.16", "N65": "H68 1.02, H66 1.02, H67 1.02, Mo53 2.29", "H67": "N65 1.02"}, "bader_charges_e": {"Mo53": 0.2, "N65": -1.15, "H67": 0.4, "sum over the atoms from the gas": 0.06}, "work_function_eV": 4.01, "dipole_e_Å": 0.52}}, "vibrations": {"method": "r²SCAN+rVV10, harmonic, with imaginary wavenumbers written as negative", "moving_atoms": "H3N", "zero_point_energy_less_the_reactants_eV": 0.1, "wavenumbers_per_cm": [3544, 3534, 3412, 1627, 1623, 1178, 552, 522, 328, 116, 81, 56]}, "positions_Å": "Mo53 6.35 5.13 12.72; N65 6.37 5.12 15.01; H66 5.52 4.71 15.38; H67 7.15 4.57 15.35; H68 6.47 6.06 15.39"}, "reactions": [{"sort": "scission of its N–H bond", "equation": "NH₃ → NH₂* + H*", "reacting_bonds": {"where_the_path's_search_began": "over one Mo atom", "bonds_to_break": ["N65–H67"], "pairs_that_the_search_drew_together": ["H67–Mo49", "N65–Mo49"]}, "outcome": "One saddle was found on the path. The product has a lower form, which a learned potential found and DFT relaxed, and the way to it wasn't calculated. The reaction energy is that form's.", "values": [{"quantity": "barrier, from the bound molecule to the highest saddle", "eV": {"r²SCAN+rVV10": 0.77, "optB88-vdW": 0.82, "rev-vdW-DF2": 0.76, "RPBE": 0.92}, "agreement": "The slab's 3 methods with dispersion span 0.06 eV, or 8% of r²SCAN+rVV10's value."}, {"quantity": "energy of the highest saddle, from the reactants apart", "eV": {"r²SCAN+rVV10": -0.44, "optB88-vdW": -0.3, "rev-vdW-DF2": -0.36, "RPBE": 0.26}, "agreement": "The slab's 3 methods with dispersion agree on the sign, and span 0.14 eV, or 32% of r²SCAN+rVV10's value. RPBE, without dispersion, has the opposite sign to r²SCAN+rVV10."}, {"quantity": "reaction energy with all the products on the surface, from the reactants apart", "eV": {"r²SCAN+rVV10": -2.16, "optB88-vdW": -1.96, "rev-vdW-DF2": -1.98, "RPBE": -1.34}, "agreement": "The slab's 3 methods with dispersion agree on the sign, and span 0.20 eV, or 9% of r²SCAN+rVV10's value. RPBE, without dispersion, has the same sign as r²SCAN+rVV10."}], "states": [{"state": "the path's start", "is": "a minimum", "energy_eV": -1.22, "lengths_Å": {"N65–H67": 1.02, "H67–Mo49": 3.4, "N65–Mo49": 3.64}, "bonded_neighbours_Å": {"Mo49": "10 Mo at 2.63 to 3.17", "N65": "H68 1.02, H66 1.02, H67 1.02, Mo53 2.29", "H67": "N65 1.02"}, "bader_charges_e": {"Mo49": -0.09, "N65": -1.15, "H67": 0.4, "sum over the atoms from the gas": 0.06}, "work_function_eV": 4.01, "dipole_e_Å": 0.52, "other_bonds_since_the_reactants": "Mo53–N65 formed"}, {"state": "the saddle", "is": "a saddle", "energy_eV": -0.44, "lengths_Å": {"N65–H67": 1.33, "H67–Mo49": 1.93, "N65–Mo49": 2.39}, "imaginary_wavenumber_per_cm": 1333, "bonded_neighbours_Å": {"Mo49": "H67 1.93, N65 2.39, 10 Mo at 2.64 to 3.19", "N65": "H66 1.02, H68 1.02, H67 1.33, Mo53 2.24, Mo49 2.39", "H67": "N65 1.33, Mo49 1.93"}, "bader_charges_e": {"Mo49": 0.09, "N65": -1.2, "H67": 0.05, "sum over the atoms from the gas": -0.35}, "work_function_eV": 4.26, "dipole_e_Å": 0.37, "other_bonds_since_the_reactants": "Mo53–N65 formed"}, {"state": "the path's end", "is": "a minimum", "energy_eV": -2.04, "lengths_Å": {"N65–H67": 2.43, "H67–Mo49": 2.13, "N65–Mo49": 2.19}, "bonded_neighbours_Å": {"Mo49": "H67 2.13, N65 2.19, 10 Mo at 2.71 to 3.19", "N65": "H66 1.02, H68 1.02, Mo53 2.16, Mo49 2.19", "H67": "Mo50 1.87, Mo54 2.00, Mo49 2.13"}, "bader_charges_e": {"Mo49": 0.38, "N65": -1.27, "H67": -0.49, "sum over the atoms from the gas": -1.02}, "work_function_eV": 4.41, "dipole_e_Å": 0.27, "other_bonds_since_the_reactants": "Mo50–H67, Mo53–N65 and Mo54–H67 formed"}, {"state": "the settled product", "bonded_neighbours_Å": {"Mo49": "N65 2.17, 10 Mo at 2.69 to 3.18", "N65": "H66 1.02, H68 1.02, Mo53 2.16, Mo49 2.17", "H67": "Mo54 1.93, Mo50 2.03, Mo55 2.05"}, "bader_charges_e": {"Mo49": 0.28, "N65": -1.28, "H67": -0.5}, "work_function_eV": 4.41, "dipole_e_Å": 0.27}], "vibrations_at_its_top": {"method": "r²SCAN+rVV10, harmonic, with imaginary wavenumbers written as negative", "moving_atoms": "H3MoN", "zero_point_energy_less_the_reactants_eV": -0.09, "wavenumbers_per_cm": [3481, 3395, 1602, 1461, 1010, 822, 555, 454, 399, 236, 164, 154, 151, 147, -1337]}, "positions_Å": {"the saddle": "Mo49 3.64 5.19 12.62; Mo53 6.36 5.08 12.69; N65 5.10 5.46 14.50; H66 4.88 4.68 15.12; H67 4.08 6.25 14.16; H68 5.50 6.20 15.07", "the settled product": "Mo49 3.63 5.16 12.67; Mo50 2.71 7.73 12.60; Mo53 6.35 5.11 12.69; Mo54 5.49 7.74 12.56; Mo55 4.51 10.28 12.61; N65 4.98 5.18 14.36; H66 5.04 4.38 14.99; H67 4.19 8.58 13.70; H68 4.91 6.01 14.94"}}], "rates": {"about": "Rates are by transition-state theory, from each named method's energies on r²SCAN+rVV10's structures, with a value for each temperature. The spread is the range of the methods' logarithms. rev-vdW-DF2 and optB88-vdW are close kin, so their agreement shows little. Gases are ideal, with their translation, rigid rotation, symmetry number and spin. Calculated vibrations are r²SCAN+rVV10's harmonic ones, of the whole molecule and of the surface's light atoms that it engages. A small imaginary one counts as real, and any under 50 cm⁻¹ is raised to that. Every site is taken to cover 0.2 nm², to match the calculated one, to ignore its neighbours and to trap each molecule that strikes it while it's empty. Desorption follows from that by detailed balance. “At once” marks a constant over kT/h, about 10¹³ s⁻¹, where this theory fails and no spread is given. A reaction's rate is how fast an unreacted site is converted for good, if that were its only reaction. A product can fall back until its by-product leaves, or until a further step uses it up, which is assumed to take a second. Only the time that a site spends unreacted is counted, so a rate can exceed that step's. An H atom that splits off an arriving molecule on a metal is assumed not to return. The rate includes the wait for a molecule, so it can't exceed the collisions, and methods that all reach that limit may still differ on the barrier. Tunnelling, other conformers and a weakly bound molecule's free gliding are left out, so the spread isn't the whole error. These are single steps on an ideal face, and not rates of growth.", "celsius": [150, 250, 350, 450], "gas_pressure_Pa": 10, "log10_collisions_with_a_site_per_second": [4.8, 4.7, 4.7, 4.7], "the_whole_molecule": {"vibrations": "calculated", "entropy_of_adsorption_J_per_mol_K_at_250_C_and_1_bar": -128, "desorption": {"log10_prefactor_per_second_at_250_C": 15.2, "arrhenius_activation_energy_eV_at_250_C": {"r²SCAN+rVV10": 1.09, "rev-vdW-DF2": 1.0, "optB88-vdW": 0.99}, "log10_rate_constant_per_second": {"r²SCAN+rVV10": [2.2, 4.7, 6.3, 7.5], "rev-vdW-DF2": [3.3, 5.6, 7.1, 8.2], "optB88-vdW": [3.3, 5.6, 7.1, 8.2], "spread": [1.1, 0.9, 0.8, 0.7]}}, "log10_share_of_sites_taken_if_it_did_not_react": {"r²SCAN+rVV10": [0.0, -0.3, -1.6, -2.9], "rev-vdW-DF2": [0.0, -0.9, -2.4, -3.5], "optB88-vdW": [0.0, -0.9, -2.4, -3.5], "spread": [0.0, 0.6, 0.8, 0.6]}}, "reactions": [{"equation": "NH₃ → NH₂* + H*", "note": "By r²SCAN+rVV10 at 450 °C its H could return within a second, so its rate holds only if that H is carried off.", "vibrations": "calculated", "over_its_transition_state_from_the_bound_molecule": {"log10_prefactor_per_second_at_250_C": 11.8, "arrhenius_activation_energy_eV_at_250_C": {"r²SCAN+rVV10": 0.6, "rev-vdW-DF2": 0.58, "optB88-vdW": 0.64}, "log10_rate_constant_per_second": {"r²SCAN+rVV10": [4.7, 6.1, 7.0, 7.7], "rev-vdW-DF2": [4.9, 6.2, 7.1, 7.8], "optB88-vdW": [4.2, 5.6, 6.6, 7.4], "spread": [0.7, 0.6, 0.5, 0.4]}}, "log10_reverse_rate_constant_per_second": {"r²SCAN+rVV10": [-7.0, -3.1, -0.4, 1.5], "rev-vdW-DF2": [-5.9, -2.2, 0.3, 2.1], "optB88-vdW": [-6.4, -2.6, 0.0, 1.8], "spread": [1.1, 0.9, 0.7, 0.6]}, "log10_chance_that_a_colliding_molecule_reacts_before_it_leaves": {"r²SCAN+rVV10": [0.0, 0.0, -0.1, -0.2], "rev-vdW-DF2": [0.0, -0.1, -0.3, -0.6], "optB88-vdW": [-0.1, -0.3, -0.6, -0.9], "spread": [0.1, 0.3, 0.5, 0.7]}, "log10_rate_per_site_per_second": {"r²SCAN+rVV10": [4.5, 4.7, 4.6, 4.4], "rev-vdW-DF2": [4.5, 4.6, 4.4, 4.1], "optB88-vdW": [4.1, 4.4, 4.1, 3.8], "spread": [0.4, 0.3, 0.5, 0.6]}}]}, "run_times": ["placing of the adsorbate's starts, by geometry alone: 3 s on 4 vCPUs (AMD EPYC).", "relaxations with a learned potential, and not DFT, 2 runs (68 atoms): 1 to 11 s each on one shared H100.", "anneals by molecular dynamics, and relaxations with a learned potential, and not DFT, 2 runs (68 atoms): 25 to 65 s each on one shared H100.", "search for poses with the learned potential PET-MAD-S 1.6.0 and D3 (68 atoms): 457 s on 16 vCPUs (AMD EPYC).", "r²SCAN+rVV10 relaxation, with the learned potential PET-MAD choosing the steps, 7 runs (64 to 68 atoms): 96 to 289 s each on 16 vCPUs (AMD EPYC).", "r²SCAN+rVV10 single point, with a search for lower electronic states, 6 runs (64 to 68 atoms): 382 to 544 s each on 16 vCPUs (AMD EPYC).", "r²SCAN+rVV10 relaxation of a molecule in the DFT code, with the learned potential PET-MAD choosing the steps (4 atoms): 13 s on 8 vCPUs (AMD EPYC).", "r²SCAN+rVV10 single point of a molecule in the DFT code, with a search for lower electronic states (4 atoms): 14 s on 8 vCPUs (AMD EPYC).", "search for the step's paths with the learned potential PET-MAD and D3(BJ) (68 atoms): 1,107 s on 16 vCPUs (AMD EPYC).", "r²SCAN+rVV10 search for saddles and their ends in the DFT code, with the learned potential PET-MAD choosing the steps (68 atoms): 1,757 s on 16 vCPUs (AMD EPYC).", "rev-vdW-DF2 single point, with a search for lower electronic states, 3 runs (64 to 68 atoms): 214 to 230 s each on 16 vCPUs (AMD EPYC).", "optB88-vdW single point, with a search for lower electronic states, 3 runs (64 to 68 atoms): 213 to 253 s each on 16 vCPUs (AMD EPYC).", "RPBE single point, with a search for lower electronic states, 3 runs (64 to 68 atoms): 206 to 244 s each on 16 vCPUs (AMD EPYC).", "rev-vdW-DF2 single point of a molecule in the DFT code, with a search for lower electronic states (4 atoms): 10 s on 8 vCPUs (AMD EPYC).", "optB88-vdW single point of a molecule in the DFT code, with a search for lower electronic states (4 atoms): 10 s on 8 vCPUs (AMD EPYC).", "RPBE single point of a molecule in the DFT code, with a search for lower electronic states (4 atoms): 6 s on 8 vCPUs (AMD EPYC).", "rev-vdW-DF2 single points on 3 structures in the DFT code, with a search for lower electronic states (68 atoms): 634 s on 16 vCPUs (AMD EPYC).", "optB88-vdW single points on 3 structures in the DFT code, with a search for lower electronic states (68 atoms): 621 s on 16 vCPUs (AMD EPYC).", "RPBE single points on 3 structures in the DFT code, with a search for lower electronic states (68 atoms): 625 s on 16 vCPUs (AMD EPYC).", "r²SCAN+rVV10 force constants by finite differences in the DFT code, 4 runs (64 to 68 atoms): 182 to 1,069 s each on 16 vCPUs (AMD EPYC).", "r²SCAN+rVV10 force constants by finite differences in the DFT code (4 atoms): 52 s on 8 vCPUs (AMD EPYC)."]}